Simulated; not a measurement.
{"formula": "Ca3AlP3", "space_group": "Pnma", "property": "point defect", "of": {"defect": "interstitial H"}, "method": {"name": "DD-RSH-CAM supercell at one k-point, with the atoms held where r²SCAN left them after a search in PBEsol, and corrected for its size", "program": "VASP 6.6.1, with our DFT code for the band gap and the permittivities, and pydefect 0.10.1 for the correction", "known_error": "Hydrogen's levels were 0.13 eV from measured ones on average in eight semiconductors."}, "notes": ["Charges from +1 to −1 were calculated, in a supercell of 84 atoms whose images lie 12.0 Å apart. There, at one mean-value k-point, away from Γ, VASP relaxed twelve defect structures with PBEsol, and then, with r²SCAN, the best at each charge that the defect held. A relaxation stops, often at its first step in the second functional, once it is predicted to gain under 4 meV more in the first or 8 meV in the second, and that gain is counted. One that runs out of steps may have up to 50 meV left. The size correction (after Kumagai and Oba) uses a static permittivity of 15.0 to 16.9 by axis.", "Only its likeliest places were calculated, so a lower one may have been missed. Only the nearest neighbours are listed, so longer bonds may be left out.", "The remaining notes are on the crystal's structure and ground state.", "The gap in r²SCAN is typically 20 to 30% too narrow, by our tests."], "caution": "The crystal's structure or ground state is in some doubt; see the notes after the results.", "values": {"host_band_gap_eV": 1.73, "stable_charges": [1, -1], "transition_levels": [{"charges": "+1/-1", "above_valence_band_eV": 1.28, "below_conduction_band_eV": 0.45}]}, "structure": {"cell": {"a": 11.985, "b": 4.072, "c": 13.081}, "sites": [["Ca", "4c", 0.0716, 0.25, 0.1043], ["Ca", "4c", 0.2732, 0.25, 0.2902], ["Ca", "4c", 0.3548, 0.25, 0.001], ["Al", "4c", 0.0568, 0.25, 0.7027], ["P", "4c", 0.0414, 0.25, 0.3506], ["P", "4c", 0.0976, 0.25, 0.8822], ["P", "4c", 0.24, 0.25, 0.6271]], "relaxed_in": "r²SCAN", "starting_structure": "a calculated one from the Alexandria database"}, "ground_state": {"method": "r²SCAN", "program": "our DFT code", "energy_above_hull_meV_per_atom": 0, "magnetic_order": "none"}, "notes_on_the_results": {"notes": ["VASP then ran DD-RSH-CAM on two of the defect's structures and on the perfect cell, with the atoms held. Those are the states that were stable in r²SCAN or might become so, and the hybrid hasn't tested any other charge. The valence-band top is the perfect cell's highest level, moved by r²SCAN's step from its k-point to the true top, and the gap of 1.7 eV is DD-RSH-CAM's by our DFT code. DD-RSH-CAM's share of exact exchange falls from 100% at short range to 13% at long range, which is the inverse of the crystal's electronic permittivity, and is half way between at 0.4 Å.", "As the Fermi level rises through the gap, the defect's charge goes from +1 to −1. (+1/−1) lies 1.28 eV above the valence-band top and 0.45 eV below the conduction-band bottom. It takes more than one electron at once (negative U), and there the charge 0 lies 0.43 eV higher by a hydrogen-like estimate.", "Counting from the valence-band top, the study from r²SCAN's energies, in HSE06's gap of 1.6 eV, has (+1/−1) at 1.13 eV. That puts (+1/−1) 0.43 eV below HSE06's conduction-band bottom.", "At a charge of +1, it has 1 P at 1.45 Å. At a charge of −1, it has 1 Al at 1.78 Å and 3 Ca at 2.19 to 2.30 Å.", "The remaining notes are on the crystal's structure and ground state.", "Learned potentials relaxed some other structures of this formula and put them higher, and DFT didn't calculate them, so one may still be lower."]}, "run_times": {"this_property": ["Our DFT code, r²SCAN DFPT permittivity and Born charges with their ground state (28 atoms, 40 k-points, further k-points of its own for the field's response): 75 s on 16 vCPUs (AMD EPYC).", "Our DFT code, RPA@r²SCAN dielectric matrix at one q-point with its ground state (28 atoms, 2 k-points, 2,663 empty bands, 100 eV screening cutoff): 98 s on 16 vCPUs (AMD EPYC).", "Our DFT code, DD-RSH-CAM single point (28 atoms, 24 k-points): 3.5 min on 32 vCPUs (Intel Xeon).", "Our DFT code, r²SCAN single point (28 atoms, 20 k-points): 18 s on 4 vCPUs (AMD EPYC).", "Our DFT code, HSE06 single point (28 atoms, 24 k-points): 2.5 min on 32 vCPUs (AMD EPYC).", "Our DFT code, r²SCAN single point with band energies (28 atoms, 32 k-points, bands at 4 k-points): 25 s on 4 vCPUs (AMD EPYC).", "Our DFT code, r²SCAN DFPT Γ-point phonons, permittivity and Born charges with their ground state (28 atoms, 40 k-points, further k-points of its own for the field's response): 2.8 min on 16 vCPUs (AMD EPYC).", "pydefect, finite-size charge corrections, 14 runs: 2 to 3 s each on 4 vCPUs, summing to 36 s.", "Its runs, timed or not, include those on the perfect crystal, and the semilocal search for the defect's structures."]}}